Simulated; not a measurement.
{"material": "amorphous SiO₂/largely crystalline HfO₂ with an oxide layer of Ti", "family": "dipole layers between amorphous silica and largely crystalline hafnia", "design": {"dopant": "Ti", "codopant": null, "share": 50}, "added_cations_1e14_per_cm2": {"Ti": 7.26}, "method": "Learned potentials made this structure. NEP89 quenched the two films, and PET-MAD relaxed them, and then, with every mass set to 25 u, melted the middle of the stack at 5000 K, held it at 3200 K for 4.5 ps, cooled it to 1400 K in 9 ps and then to 100 K, and relaxed it. r²SCAN at 500 eV (PAW, Γ point, dipole correction) then relaxed it for up to 12 steps, towards 0.12 eV/Å. Atoms tagged 0 stayed where the potentials put them, and those tagged 2 moved as one body. The undoped stacks' and crystalline oxides' values were calculated beforehand in the DFT code, with the same PAW files. A threshold shift is the vacuum step of a blank, which is the same stack with a layer of HfO₂, less this stack's.", "check_against_measurements": "This method missed its check: for six elements, differences between mean shifts were 0.32 V off, where 0.25 was allowed and predicting no change gives 0.44. That supports a large change's direction, and not its size. The other quantities are unchecked. Measured with Ti alone, in other stacks: about +0.25 V for 1 nm of its oxide (Maeng et al., Applied Physics Letters 96, 082905, 2010).", "limits": "There is no silicon channel, gate metal or fixed charge, and the layer was put at the interface by hand. The potentials have no explicit long-range electrostatics. PET-MAD's energies favour large dipoles more than r²SCAN's do, so it probably exaggerates differences between layers. The slab's free faces can set its gap. The melt's height is fixed by an assumed volume for each oxide, which the added thickness mostly repeats.", "note": "This is one small glass. Its step scatters from glass to glass by 0.6 to 1.2 V, depending on the layer, so only the mean of many is a prediction. A state's shares are as the DFT code divides it among the atoms, and another division would give other shares.", "zero_of_the_shifts": "The blank only adds HfO₂ to HfO₂, which should shift nothing, yet its vacuum step lies 0.26 ± 0.05 V from that of the stack with no layer, for an unknown cause. So the zero of these shifts is unsure by about that much, and those from the blank were mostly more negative than the measured ones. This layer's mean shift is negative from the blank and positive from the stack with no layer, so the calculation doesn't show which way it moves a threshold.", "threshold_shift_of_all_cells_V": {"mean": -0.029, "standard_error": 0.062, "cells": 127, "mean_from_the_stack_with_no_layer": 0.234}, "r2SCAN": {"vacuum_step_hafnia_less_silica_eV": -0.815, "slab_gap_eV": 2.544, "highest_filled_state_shares": {"Si": 0.0, "O": 0.95, "Hf": 0.05, "Ti": 0.0}, "lowest_empty_state_shares": {"Si": 0.01, "O": 0.2, "Hf": 0.03, "Ti": 0.77}, "threshold_shift_V": -1.097, "largest_force_left_eV_per_angstrom": 0.082, "dopants": {"Ti": {"effective_coordination_number": 4.29, "oxygen_bond_angstrom": 1.87, "share_of_its_oxygens_on_Si": 0.46, "share_of_its_oxygens_on_Hf": 0.5}}, "Si_O_Si_bridges": 40, "oxygens_on_one_Si": 16, "O_O_bonds": 0}, "structure_from_the_learned_potentials": {"cell_angstrom": [10.5, 10.5, 29.0], "elements": "Si Si O O O O Si Si O Si Si Si O O Si O O O O O Si Si Si O Si Si O O Si Si O Si O O O O O Si Si O O O O O O O O O O O Si O Si O O O Si O O O Si O O O O O O O O Si Si O O O O O O O O Hf Hf O Hf Hf O O Hf O O Hf Hf O O O Hf O O O O O O O Hf O O Hf Hf Hf Hf O O Hf Hf O O O Hf Hf O O O O O O Hf O O Hf Hf O O O O Hf O O Hf O O O Hf O Hf O O O Ti O O Ti O O O Ti O O Ti O O Ti O Ti O O Ti O Ti O", "tags": "010100010111011111010101011000001110111100011011101101011010000110011010122222112222222112211212121211111112222112212221112122121212211111221111111111111111111111111111", "positions_angstrom": [[0.085, 1.847, 6.326], [1.003, 8.072, 9.321], [5.733, 1.923, 8.988], [3.166, 8.195, 12.74], [9.48, 2.924, 5.695], [9.494, 8.159, 6.266], [8.336, 3.964, 6.322], [1.657, 8.734, 12.286], [6.788, 7.422, 6.036], [3.162, 3.829, 11.282], [6.842, 1.202, 9.918], [1.59, 2.911, 15.384], [6.843, 3.628, 5.747], [9.64, 8.67, 14.902], [5.288, 9.33, 10.715], [0.086, 5.509, 17.315], [8.116, 9.554, 12.991], [5.98, 3.785, 10.743], [8.656, 5.58, 6.217], [0.328, 2.539, 16.314], [0.212, 9.227, 6.617], [0.052, 3.33, 11.507], [4.4, 2.756, 8.594], [9.978, 4.448, 12.541], [8.275, 7.118, 6.698], [8.707, 6.99, 9.768], [1.397, 8.785, 10.712], [4.267, 8.167, 5.255], [3.259, 9.254, 6.005], [3.869, 7.798, 8.373], [1.657, 8.867, 5.894], [5.261, 3.991, 6.008], [10.244, 1.802, 11.994], [8.048, 5.6, 10.31], [5.974, 8.576, 12.078], [4.216, 2.88, 5.383], [4.234, 10.188, 11.554], [8.748, 9.899, 14.409], [7.589, 8.187, 12.286], [3.526, 3.367, 9.788], [1.594, 2.156, 5.777], [10.28, 0.24, 6.13], [2.362, 7.375, 8.801], [4.699, 8.149, 9.739], [4.1, 3.124, 12.411], [8.092, 7.309, 8.318], [8.332, 1.536, 9.364], [2.642, 4.242, 17.821], [5.935, 3.216, 14.532], [3.715, 9.208, 7.575], [6.817, 5.058, 11.201], [8.276, 8.137, 10.818], [5.203, 6.975, 5.934], [5.76, 6.216, 11.529], [8.313, 3.641, 7.902], [9.764, 0.699, 14.282], [0.476, 1.063, 13.229], [0.012, 2.103, 7.928], [10.329, 6.97, 9.607], [4.516, 6.73, 7.374], [3.172, 1.799, 6.054], [5.078, 5.465, 5.308], [3.427, 1.845, 7.665], [1.633, 3.433, 11.47], [9.921, 3.549, 10.044], [3.462, 0.288, 5.498], [4.916, 3.97, 7.62], [7.904, 10.408, 15.671], [6.438, 10.116, 9.882], [9.313, 2.744, 8.796], [0.204, 7.55, 14.519], [0.502, 9.185, 8.236], [9.754, 0.905, 18.64], [4.372, 4.335, 21.933], [1.895, 2.58, 23.69], [4.704, 6.085, 23.744], [9.954, 2.578, 23.745], [1.895, 6.082, 23.691], [8.596, 7.35, 17.626], [7.635, 7.888, 19.375], [3.261, 9.582, 22.217], [7.144, 9.584, 23.689], [5.849, 7.831, 23.319], [0.598, 4.327, 23.32], [4.372, 0.833, 21.933], [1.844, 7.833, 21.732], [0.597, 7.829, 23.319], [3.192, 5.448, 11.56], [0.446, 3.081, 19.566], [0.6, 0.828, 23.32], [8.512, 9.581, 22.217], [3.994, 6.391, 16.879], [6.92, 9.639, 18.024], [9.624, 0.83, 21.932], [1.977, 4.421, 19.674], [7.094, 7.828, 21.732], [4.347, 9.136, 17.259], [1.895, 9.58, 23.69], [0.496, 9.542, 19.87], [7.146, 6.084, 23.692], [5.3, 1.093, 16.416], [1.547, 7.611, 15.446], [1.937, 5.811, 16.647], [3.015, 2.313, 15.96], [3.085, 2.653, 19.973], [1.262, 7.782, 19.818], [9.32, 4.388, 19.534], [3.26, 6.084, 22.218], [5.847, 0.831, 23.32], [4.703, 9.581, 23.744], [7.142, 2.58, 23.689], [2.347, 9.425, 16.538], [7.474, 0.97, 19.332], [9.955, 6.079, 23.742], [1.844, 4.332, 21.734], [5.866, 7.208, 19.156], [8.511, 2.578, 22.218], [8.511, 6.079, 22.217], [4.701, 2.585, 23.745], [5.669, 9.088, 14.774], [3.067, 6.226, 19.985], [8.25, 4.499, 17.805], [9.622, 4.327, 21.933], [5.584, 1.617, 19.026], [3.261, 2.584, 22.217], [7.094, 0.831, 21.733], [8.324, 2.687, 20.096], [5.846, 4.333, 23.321], [9.639, 1.006, 16.685], [7.091, 4.333, 21.734], [8.171, 9.671, 20.153], [1.844, 0.834, 21.732], [9.622, 7.83, 21.93], [4.069, 7.717, 18.771], [6.814, 5.702, 16.021], [0.466, 5.823, 19.834], [3.942, 2.252, 18.144], [0.572, 10.155, 16.562], [4.373, 7.833, 21.931], [9.954, 9.579, 23.744], [1.053, 0.924, 19.585], [8.428, 6.13, 20.113], [7.138, 3.446, 16.417], [2.023, 7.731, 17.907], [3.195, 10.06, 14.827], [2.5, 0.734, 18.157], [5.091, 5.417, 15.824], [7.291, 4.339, 12.634], [5.136, 3.74, 16.862], [8.731, 5.135, 13.632], [7.977, 6.848, 13.095], [7.816, 1.869, 17.36], [5.103, 1.032, 13.585], [4.474, 9.751, 13.532], [0.615, 7.669, 12.96], [6.785, 1.54, 11.526], [5.934, 2.825, 12.442], [1.265, 10.212, 12.839], [9.865, 6.199, 14.877], [4.622, 2.002, 15.013], [4.524, 5.886, 14.1], [8.925, 5.919, 16.684], [1.436, 2.12, 13.965], [8.542, 4.033, 15.081], [5.98, 9.847, 16.496], [3.15, 8.997, 19.982], [4.248, 6.556, 12.471], [1.841, 4.501, 15.167]]}, "structure_after_r2SCAN": {"cell_angstrom": [10.5, 10.5, 29.0], "elements": "Si Si O O O O Si Si O Si Si Si O O Si O O O O O Si Si Si O Si Si O O Si Si O Si O O O O O Si Si O O O O O O O O O O O Si O Si O O O Si O O O Si O O O O O O O O Si Si O O O O O O O O Hf Hf O Hf Hf O O Hf O O Hf Hf O O O Hf O O O O O O O Hf O O Hf Hf Hf Hf O O Hf Hf O O O Hf Hf O O O O O O Hf O O Hf Hf O O O O Hf O O Hf O O O Hf O Hf O O O Ti O O Ti O O O Ti O O Ti O O Ti O Ti O O Ti O Ti O", "tags": "010100010111011111010101011000001110111100011011101101011010000110011010122222112222222112211212121211111112222112212221112122121212211111221111111111111111111111111111", "positions_angstrom": [[0.085, 1.847, 6.326], [1.031, 8.108, 9.328], [5.733, 1.923, 8.988], [3.237, 8.305, 12.705], [9.48, 2.924, 5.695], [9.494, 8.159, 6.266], [8.336, 3.964, 6.322], [1.737, 8.845, 12.243], [6.788, 7.422, 6.036], [3.249, 3.941, 11.275], [6.862, 1.213, 9.899], [1.685, 3.137, 15.271], [6.843, 3.628, 5.747], [9.697, 8.845, 14.824], [5.296, 9.385, 10.672], [0.078, 5.652, 17.343], [8.144, 9.664, 12.914], [6.045, 3.834, 10.704], [8.656, 5.58, 6.217], [0.442, 2.748, 16.214], [0.212, 9.227, 6.617], [0.125, 3.45, 11.448], [4.4, 2.756, 8.594], [10.024, 4.554, 12.48], [8.275, 7.118, 6.698], [8.745, 7.028, 9.758], [1.469, 8.879, 10.67], [4.267, 8.167, 5.255], [3.259, 9.254, 6.005], [3.869, 7.798, 8.373], [1.657, 8.867, 5.894], [5.261, 3.991, 6.008], [10.374, 1.907, 11.908], [8.16, 5.611, 10.292], [5.976, 8.636, 12.056], [4.216, 2.88, 5.383], [4.279, 10.296, 11.487], [8.8, 10.062, 14.311], [7.612, 8.271, 12.254], [3.567, 3.375, 9.804], [1.594, 2.156, 5.777], [10.28, 0.24, 6.13], [2.362, 7.375, 8.801], [4.683, 8.172, 9.749], [4.171, 3.246, 12.426], [8.092, 7.309, 8.318], [8.352, 1.534, 9.351], [2.757, 4.543, 17.686], [6.076, 3.263, 14.46], [3.715, 9.208, 7.575], [6.896, 5.105, 11.145], [8.283, 8.184, 10.784], [5.203, 6.975, 5.934], [5.896, 6.315, 11.419], [8.313, 3.641, 7.902], [9.843, 0.845, 14.182], [0.587, 1.192, 13.161], [0.012, 2.103, 7.928], [10.363, 7.017, 9.633], [4.516, 6.73, 7.374], [3.172, 1.799, 6.054], [5.078, 5.465, 5.308], [3.427, 1.845, 7.665], [1.696, 3.652, 11.449], [9.96, 3.595, 9.994], [3.462, 0.288, 5.498], [4.916, 3.97, 7.62], [7.956, 10.601, 15.559], [6.471, 10.125, 9.841], [9.313, 2.744, 8.796], [0.26, 7.719, 14.459], [0.502, 9.185, 8.236], [9.938, 1.21, 18.524], [4.665, 4.678, 21.812], [2.189, 2.923, 23.57], [4.998, 6.428, 23.624], [10.247, 2.921, 23.624], [2.189, 6.426, 23.57], [8.705, 7.669, 17.503], [7.807, 8.21, 19.305], [3.555, 9.925, 22.097], [7.438, 9.927, 23.568], [6.143, 8.174, 23.198], [0.891, 4.67, 23.199], [4.665, 1.176, 21.813], [2.137, 8.176, 21.611], [0.89, 8.172, 23.198], [3.355, 5.57, 11.458], [0.689, 3.396, 19.482], [0.893, 1.171, 23.199], [8.806, 9.924, 22.096], [4.066, 6.663, 16.737], [7.026, 9.903, 17.959], [9.917, 1.172, 21.812], [2.239, 4.732, 19.584], [7.388, 8.172, 21.611], [4.483, 9.371, 17.145], [2.189, 9.923, 23.57], [0.717, 9.885, 19.793], [7.439, 6.427, 23.571], [5.359, 1.326, 16.367], [1.596, 7.812, 15.385], [1.934, 6.024, 16.583], [3.142, 2.613, 15.826], [3.362, 2.989, 19.858], [1.474, 8.124, 19.74], [9.585, 4.755, 19.314], [3.554, 6.427, 22.097], [6.14, 1.174, 23.199], [4.997, 9.924, 23.623], [7.435, 2.923, 23.568], [2.454, 9.637, 16.494], [7.717, 1.326, 19.265], [10.248, 6.422, 23.621], [2.138, 4.674, 21.614], [6.068, 7.46, 19.053], [8.804, 2.921, 22.098], [8.805, 6.422, 22.096], [4.995, 2.928, 23.625], [5.741, 9.23, 14.718], [3.341, 6.508, 19.886], [8.266, 4.78, 17.723], [9.915, 4.67, 21.813], [5.813, 1.971, 18.904], [3.555, 2.927, 22.096], [7.387, 1.174, 21.612], [8.587, 3.032, 19.959], [6.14, 4.676, 23.2], [9.765, 1.216, 16.572], [7.385, 4.676, 21.614], [8.408, 10.002, 20.026], [2.138, 1.177, 21.612], [9.916, 8.173, 21.809], [4.271, 7.949, 18.642], [6.966, 5.957, 15.865], [0.746, 6.147, 19.726], [4.15, 2.524, 18.028], [0.688, 10.361, 16.483], [4.666, 8.176, 21.81], [10.247, 9.922, 23.623], [1.234, 1.273, 19.491], [8.706, 6.476, 19.978], [7.233, 3.658, 16.346], [2.156, 7.974, 17.816], [3.278, 10.243, 14.755], [2.658, 1.039, 18.055], [5.198, 5.704, 15.744], [7.357, 4.424, 12.588], [5.259, 4.067, 16.775], [8.794, 5.255, 13.58], [8.005, 6.964, 13.096], [7.97, 2.092, 17.233], [5.197, 1.138, 13.483], [4.547, 9.86, 13.488], [0.673, 7.792, 12.9], [6.849, 1.574, 11.497], [6.022, 2.892, 12.401], [1.369, 10.334, 12.786], [9.935, 6.364, 14.85], [4.698, 2.131, 14.88], [4.659, 6.014, 13.982], [8.924, 6.203, 16.612], [1.531, 2.272, 13.891], [8.627, 4.135, 14.983], [6.109, 10.089, 16.435], [3.388, 9.272, 19.823], [4.385, 6.704, 12.36], [1.85, 4.74, 15.073]]}, "run_times": ["melt and quench of 2 cells with the learned potential PET-MAD, 64 runs (168 atoms): 2,288 to 5,323 s each on 4 vCPUs (AMD EPYC, Intel Xeon).", "r²SCAN relaxation, 128 runs (168 atoms): 71 to 881 s each on 16 vCPUs (AMD EPYC, Intel Xeon).", "HSE06 single point, 4 runs (168 atoms): 429 to 846 s each on 16 vCPUs (AMD EPYC, Intel Xeon)."]}